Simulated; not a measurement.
{"molecule": "CrO2Cl", "what": "The cross section and rate for the ionisation of chlorodioxochromium by electrons, with its polarisability, in the gas", "formula": "ClCrO2", "about": "Each species is calculated as one molecule in vacuum, in its lowest form found. Molecules are chosen to fill series, and some have never been made.", "series": ["The ions of MO2Cl, in the gas", "The ions of CrO2X, in the gas", "The ions of CrOₙCl, in the gas", "The ions of CrO2Clₙ, in the gas"], "method": {"structure": "The lowest form found of the neutral, a doublet, from starts that the learned potential OrbMol-v2 proposed. It was relaxed in ωB97X-D3(BJ), in PySCF.", "cross_section": "The binary-encounter-Bethe (BEB) model of Kim and Rudd (Phys. Rev. A 50, 3954), a formula with no fitted constant, on the binding and kinetic energies of Hartree–Fock orbitals from PySCF 2.15.1. Those are in def2-TZVP. The level with the largest share (54%) of the orbital that ωB97X-D3(BJ)'s ion lacks is moved to ωB97M-V's vertical ionisation energy, as is any that lies above that, and the others keep Hartree–Fock's energies, which are often too deep. The rates depend strongly on those levels, so they're rougher than the peak. It's the total over all the ions that a collision gives, but leaves out excitation followed by autoionisation. Orbitals of like energies are listed together. Atoms beyond Ne have that basis uncontracted, and SBKJC core potentials, after Huo and Kim (Chem. Phys. Lett. 319, 576). Ionisation from those cores is left out.", "on_G₀W₀'s_levels": "The same sum, on ωB97X-D3(BJ)'s orbitals in that basis, with their binding energies from PySCF's G₀W₀ (density-fitted, by analytic continuation), and with no level moved. Each estimates a band of the photoelectron spectrum, without spin–orbit coupling, though beyond about 20 eV a real band often breaks up into satellites. Levels that DFT puts deeper than 40 eV only keep DFT's energies, and are marked so. A level's make-up is Löwdin's, in the free atoms' orbitals. Each spin has levels of its own, which only roughly stand for the ion's multiplets.", "dipole_and_polarisability": "ωB97M-V without its VV10 term, in PySCF, with all electrons in x2c-TZVPPall and diffuse functions. The polarisability is the electronic part alone, from the dipole in small static fields."}, "checks_against_measurements": ["On 1 measured peak cross section of a transition metal's compound, BEB on Hartree–Fock's levels is off by 0.30 Å² (2.0%), but that is too few to judge. BEB on G₀W₀'s levels is off by 9.7%.", "The rates, and the cross sections away from the peak, aren't checked.", "On 23 measured first photoelectron bands of transition metals' compounds (mostly closed shells), G₀W₀ is off by a mean of 0.25 eV (2.6%) and at most 0.7 eV, which passes the limit of 5% that was set beforehand. Their deeper levels aren't checked.", "On 16 measured polarisabilities (of hydrides, halides, three metallocenes and OsO4), ωB97M-V is off by a mean of 0.31 Å³ (3.6%), which passes the limit of 6% that was set beforehand, as do its trends. It had no case like this one, so this counts as unchecked."], "doubts": ["Some of these results are doubtful; see the notes after them."], "vertical_ionisation_energy_eV": {"ωB97M-V": 11.18, "PBE0-D3(BJ)": 11.08, "r²SCAN-D4": 10.62, "B2GP-PLYP-D3(BJ)": 7.22, "CCSD(T)": 10.3}, "Hartree–Fock_orbitals_[binding_eV,kinetic_eV,electrons]": [[13.4, 33.3, 3], [13.7, 24.6, 1], [14.1, 68.4, 1, "moved to the ionisation energy"], [14.2, 51.4, 1], [14.2, 59.2, 1], [14.5, 59.9, 1], [14.8, 38.4, 1], [14.9, 46.7, 1], [15.4, 62.8, 1], [15.9, 80.3, 1], [16.0, 54.0, 1], [16.4, 71.2, 1], [17.6, 83.8, 1], [17.9, 74.7, 2], [18.0, 89.7, 1], [20.8, 145.5, 1], [30.2, 16.8, 2], [35.2, 86.7, 3], [35.9, 83.8, 1], [66.4, 85.1, 2], [69.0, 84.2, 3], [69.9, 85.8, 1], [102.6, 46.4, 1], [104.7, 46.7, 1], [561.7, 794.7, 4]], "BEB_cross_section_Å²": {"12 eV": 0.0247, "15 eV": 0.375, "20 eV": 1.97, "30 eV": 4.53, "50 eV": 6.99, "70 eV": 7.79, "100 eV": 7.97, "200 eV": 6.86, "500 eV": 4.32, "1000 eV": 2.7}, "its_peak": {"eV": 92, "Å²": 7.99}, "BEB_rate_coefficient_for_Maxwellian_electrons_m³_per_s": {"kT = 2 eV": {"value": 6e-17, "with_the_methods'_highest_and_lowest_ionisation_energies": [6e-17, 2.7e-16]}, "kT = 3 eV": {"value": 7.4e-16, "with_the_methods'_highest_and_lowest_ionisation_energies": [7.4e-16, 1.6e-15]}, "kT = 5 eV": {"value": 6.7e-15, "with_the_methods'_highest_and_lowest_ionisation_energies": [6.7e-15, 9.6e-15]}, "kT = 10 eV": {"value": 4.4e-14, "with_the_methods'_highest_and_lowest_ionisation_energies": [4.4e-14, 5.1e-14]}}, "on_G₀W₀'s_levels": {"G₀W₀_levels_[binding_eV,kinetic_eV,electrons,make-up]": [[11.3, 95.4, 1, "46% O 2p, 38% Cr 3d"], [12.1, 49.8, 1, "57% O 2p, 42% Cl 3p"], [12.2, 43.9, 1, "56% Cl 3p, 43% O 2p"], [12.7, 29.2, 2, "80% Cl 3p"], [12.8, 45.9, 1, "49% Cl 3p, 49% O 2p"], [12.9, 52.8, 1, "63% O 2p, 35% Cl 3p"], [13.2, 51.2, 1, "52% O 2p, 42% Cl 3p"], [13.3, 43.5, 1, "59% Cl 3p, 33% O 2p"], [14.0, 71.4, 2, "62% O 2p, 28% Cr 3d"], [14.3, 54.9, 1, "42% Cl 3p, 39% O 2p"], [14.6, 77.4, 1, "63% O 2p, 35% Cr 3d"], [14.7, 86.5, 1, "51% O 2p, 47% Cr 3d"], [14.8, 102.8, 1, "47% Cr 3d, 29% O 2p"], [15.3, 89.6, 2, "52% O 2p, 34% Cr 3d"], [15.5, 80.0, 2, "53% O 2p, 37% Cr 3d"], [25.5, 17.0, 2, "91% Cl 3s"], [29.2, 90.5, 2, "86% O 2s"], [29.8, 85.2, 2, "82% O 2s"], [56.6, 83.8, 2, "98% Cr 3p", "DFT's"], [58.3, 83.2, 4, "97% Cr 3p", "DFT's"], [87.7, 45.8, 2, "97% Cr 3s", "DFT's"], [524.9, 793.9, 4, "100% O 1s", "DFT's"]], "BEB_cross_section_Å²": {"12 eV": 0.0162, "15 eV": 0.733, "20 eV": 2.75, "30 eV": 5.58, "50 eV": 8.26, "70 eV": 9.1, "100 eV": 9.26, "200 eV": 7.91, "500 eV": 4.96, "1000 eV": 3.09}, "its_peak": {"eV": 90, "Å²": 9.29}, "BEB_rate_coefficient_for_Maxwellian_electrons_m³_per_s": {"kT = 2 eV": 9.8e-17, "kT = 3 eV": 1.1e-15, "kT = 5 eV": 9.1e-15, "kT = 10 eV": 5.5e-14}, "agreement": "Its first level, at 11.29 eV, is 1% above ωB97M-V's vertical ionisation energy. Its peak is 16% above that on Hartree–Fock's levels, and its rate at kT = 3 eV is 50% above theirs."}, "in_ωB97M-V": {"dipole_moment_D": 0.97, "mean_polarisability_Å³": 7.66}, "atoms_in_ωB97X-D3(BJ)_Å": "Cr 0.000 0.000 0.000; O -0.581 -1.362 -0.458; O -0.690 1.256 -0.590; Cl 1.299 0.141 1.675", "notes_on_the_results": {"doubts": ["ωB97M-V is 0.89 eV from CCSD(T) for the vertical ionisation energy, so the main value is unsure.", "CCSD(T) is unsure, since its triples move it by 1.17 eV for the vertical ionisation energy.", "The double hybrid lies 3.40 eV outside the other functionals' range for the vertical ionisation energy. Either side may be wrong, as where one determinant describes a species badly.", "In the reference determinant of CCSD(T), CrO2Cl is a mixture of spins (⟨S²⟩ is 1.23, against 0.75 for a pure doublet), which makes CCSD(T) and B2GP-PLYP-D3(BJ) less sure."]}, "run_times": ["ωB97X-D3(BJ) relaxations of a neutral species, with its vibrations, and its single points in four functionals and with spin–orbit coupling, and its ions at that structure, its Hartree–Fock orbitals and its dipole in small fields, in PySCF (4 atoms): 608 s on 4 vCPUs (AMD EPYC).", "ωB97X-D3(BJ) single points of a neutral and its cation, with the neutral's Hartree–Fock orbitals and G0W0 levels, in PySCF (4 atoms): 113 s on 4 vCPUs (AMD EPYC)."]}